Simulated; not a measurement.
{"formula": "ScPtSn", "space_group": "P-62m", "property": "Raman spectrum", "method": {"name": "harmonic modes at Γ, from force constants by perturbation theory in r²SCAN", "program": "The DFT code, with our own scripts for the modes and their symmetries", "known_error": "In our tests on 8 metals, half of 23 measured Raman lines were met within 2.1%, but three were 13 to 15% off."}, "notes": ["The lines' areas aren't calculated.", "The k-points can move a metal's low modes far: in our tests a denser mesh raised one by half in one metal, and made a large imaginary one real in another.", "The values leave out spin–orbit coupling.", "The remaining notes are on the crystal's structure and ground state.", "A real form can lie above another if it is made at high pressure or temperature. DFT can also misrank two forms, as r²SCAN puts rutile above anatase, and hcp Co above bcc."], "caution": "Some of these results are doubtful; see the notes after them.", "values": {"lines_allowed_by_symmetry": 10, "strongest_line_cm-1": null, "strongest_line_percent_of_area": null, "strongest_line_efficiency_1e-9_per_cm_per_sr": null, "total_efficiency_1e-9_per_cm_per_sr": null, "lines": [{"frequency_cm-1": 85, "symmetry": "E′", "kinetic_energy_and_motion": "Pt 74%, Sn 26%"}, {"frequency_cm-1": 109, "symmetry": "E′", "kinetic_energy_and_motion": "Pt 98%"}, {"frequency_cm-1": 126, "symmetry": "E″", "kinetic_energy_and_motion": "Sn 95%"}, {"frequency_cm-1": 139, "symmetry": "A1′", "kinetic_energy_and_motion": "Sn 63%, Sc 37%"}, {"frequency_cm-1": 146, "symmetry": "E′", "kinetic_energy_and_motion": "Sc 72%, Pt 24%"}, {"frequency_cm-1": 162, "symmetry": "E″", "kinetic_energy_and_motion": "Sc 95%"}, {"frequency_cm-1": 164, "symmetry": "E′", "kinetic_energy_and_motion": "Sn 51%, Sc 26%, Pt 23%"}, {"frequency_cm-1": 180, "symmetry": "E′", "kinetic_energy_and_motion": "Sn 73%, Pt 26%"}, {"frequency_cm-1": 220, "symmetry": "E′", "kinetic_energy_and_motion": "Sc 87%"}, {"frequency_cm-1": 226, "symmetry": "A1′", "kinetic_energy_and_motion": "Sc 63%, Sn 37%"}], "optical_modes_by_where_symmetry_allows_them": {"Raman": "2A1′ + 2E″", "infrared": "3A2″", "Raman and infrared": "6E′", "neither Raman nor infrared": "A1″ + 2A2′"}}, "structure": {"cell": {"a": 7.383, "c": 3.723}, "sites": [["Sc", "3f", 0.3954, 0, 0], ["Pt", "1a", 0, 0, 0], ["Pt", "2d", "1/3", "2/3", 0.5], ["Sn", "3g", 0.7296, 0, 0.5]], "relaxed_in": "r²SCAN", "starting_structure": "a calculated one from the Materials Project"}, "ground_state": {"method": "r²SCAN", "program": "dft", "energy_above_hull_meV_per_atom": 36, "magnetic_order": "none"}, "notes_on_the_results": {"notes": ["In r²SCAN the crystal has no gap, so any laser would be in resonance.", "Its harmonic spectrum, by frozen waves, has a mode of 49i cm⁻¹ at A, so the crystal may distort at 0 K, and all of this is for the undistorted structure.", "The remaining notes are on the crystal's structure and ground state.", "The crystal lies 36 meV per atom above another structure of this formula, one from OQMD in space group F-43m."]}, "run_times": {"this_property": ["r²SCAN DFPT Γ-point phonons with their ground state (9 atoms, 637 k-points): 14 min on 16 vCPUs (AMD EPYC)."]}}